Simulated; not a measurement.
{"formula": "Ca2LaSi6", "space_group": "P6/mmm", "property": "orbital make-up of the electronic states", "method": {"name": "r²SCAN, with Löwdin's projections of the states", "program": "our DFT code", "known_error": "In our tests on 61 crystals, our DFT code and VASP agreed within 0.05 eV on a centre and 1 point on a share nine times in ten, but another choice of orbitals often changes a share by 10 to 60% of itself, and typically moves a centre by 0.1 eV, or by 0.3 for an early metal's d and 0.7 for a metal's p."}, "notes": ["Our DFT code projects the states on free atoms' orbitals, made orthogonal by Löwdin's method, and our own script averages over energy, so counts and shares are approximate.", "A shell's centre is the mean energy of the middle 80% of its filled states, over all its element's atoms, and its marks are the means around their 10% and 90% points. Its count includes its share of the bonds, so a formally empty shell has one too.", "Energies are from the Fermi level, and states are counted down to −12 eV, or −17 for La 5d and Si 3p. A shell may have gaps between its marks, so its centre is a mean and needn't be a level. Weight in a distant band can pull a mark far out, and the centre too.", "Densities of states are of both spins, and are converged to about 5%, except beside narrow peaks and in dips. Those at the Fermi level are averaged over about 0.1 eV, so beside a steep edge they take in its tail.", "The rest of the states lies in shells that aren't named, such as most elements' outer s, or in no orbital, as between the atoms. Most metals' empty p shells aren't projected on, so their neighbours' counts and shares take in part of that weight.", "The empty d shell of Ca is projected on for the shares, and not for the counts.", "The d shells of Ca and La are wide enough to take in part of the neighbours' states, so their weight in the filled states and at the Fermi level can be too high.", "The f shell of La is empty in the free atom, so its count is mixed in from other states, and its weight in the filled states and at the Fermi level depends much on the projection."], "values": {"filled_shells": {"La 5d": {"electrons_per_atom": 2.5, "centre_eV": -2.57, "lower_mark_eV": -8.5, "upper_mark_eV": -0.4}, "La 4f": {"electrons_per_atom": 0.2, "centre_eV": -1.41, "lower_mark_eV": -5.8, "upper_mark_eV": -0.1}, "Si 3p": {"electrons_per_atom": 3.1, "centre_eV": -3.97, "lower_mark_eV": -8.5, "upper_mark_eV": -1.0}}, "states_at_the_fermi_level_per_eV_per_atom": 0.52, "mean_states_per_eV_per_atom_in_ranges_from_the_fermi_level": {"−1.5 to 0 eV": 0.39, "−0.3 to 0 eV": 0.52, "0 to 0.3 eV": 0.45, "0 to 1.5 eV": 0.47}, "shares_at_the_fermi_level_percent": {"Si 3p": 43, "Ca 3d": 13, "La 5d": 10, "La 4f": 4, "the rest": 29}, "states_at_the_fermi_level_per_eV_per_atom_of_its_element": {"Ca 3d": 0.3, "La 5d": 0.48, "La 4f": 0.2, "Si 3p": 0.33}}, "structure": {"cell": {"a": 7.073, "c": 4.348}, "sites": [["Ca", "2c", "1/3", "2/3", 0], ["La", "1a", 0, 0, 0], ["Si", "6k", 0.3343, 0, 0.5]], "relaxed_in": "r²SCAN", "starting_structure": "a calculated one from the Alexandria database"}, "ground_state": {"method": "r²SCAN", "program": "our DFT code", "energy_above_hull_meV_per_atom": 72, "magnetic_order": "none"}, "notes_on_the_results": {"notes": ["Within 1.5 eV of the Fermi level the density of states, per eV and atom and averaged over about 0.1 eV, is highest (0.62) at +1.45 eV. Within 1.5 eV of the Fermi level it is lowest (0.29) at −1.00 eV."]}, "run_times": {"this_property": ["Our DFT code, r²SCAN single point with density of states, 2 runs (9 atoms, 288 k-points, 1,815-point k-mesh for the density of states): 9 to 10 s each on 16 vCPUs (AMD EPYC).", "Of these, the runs added for the analysis of the shells (methods run: r²SCAN) used 2.4 vCPU-minutes.", "Of these, the runs added for the analysis of the Fermi level (methods run: r²SCAN) used 2.7 vCPU-minutes.", "A calculation may also rest on runs that weren't added for it."]}}